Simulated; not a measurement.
{"formula": "WMo", "space_group": "Fd-3m", "property": "core-level shift in X-ray photoemission", "of": {"line": "W 4f", "reference": "tungsten, in space group 229"}, "method": {"name": "r²SCAN without spin–orbit coupling, with a core electron lifted to the Fermi level on one atom in a supercell of 32 atoms, and the valence electrons relaxed (ΔSCF). Our own script subtracts the reference crystal's result", "program": "VASP 6.6.1", "known_error": "In our tests on 43 lines of metals it missed the measured shifts by 0.3 eV on average, and Pd's and Pt's in intermetallics were about 0.6 too high."}, "notes": ["A positive shift is a higher binding energy than the reference's. The initial-state part is from the level's depth in the ground state, and the screening part is positive where the hole is screened less well than in the reference. Satellites, vibrations and surfaces are left out.", "The level's depth is from the crystal's own cell, and the screening part from two runs of the supercell with the same settings, with the hole and without. There the hole's atom is a species of its own, and the others may have softer PAW files.", "The reference was calculated at its measured structure."], "structure": {"origin_choice": 2, "cell": {"a": 6.32}, "sites": [["W", "8a", 0.125, 0.125, 0.125], ["Mo", "8b", 0.375, 0.375, 0.375]], "relaxed_in": "r²SCAN", "starting_structure": "an ordered model of a disordered alloy, made by putting other elements into a structure from the Materials Project or the Crystallography Open Database and relaxing it with the learned potential PET-OMat"}, "values": {"binding_energy_from_the_fermi_level_eV": 31.26, "binding_energy_shift_eV": -0.14, "initial_state_part_eV": -0.08, "screening_part_eV": -0.06, "counted_from": "the Fermi level", "reference_counted_from": "the Fermi level"}, "ground_state": {"method": "r²SCAN", "program": "our DFT code", "energy_above_hull_meV_per_atom": 7, "magnetic_order": "none"}, "notes_on_the_results": {"notes": ["The remaining notes are on the crystal's structure and ground state.", "The crystal lies 7 meV per atom above another structure of this formula, one from OQMD in space group Pm-3m."]}, "run_times": {"this_property": ["VASP, r²SCAN ground state with its core levels, 2 runs: 26 s (1 atom, 24×24×24 k-mesh) and 29 s (4 atoms, 15×15×15 k-mesh) on 16 vCPUs (AMD EPYC).", "VASP, r²SCAN ΔSCF core-level binding energy from a ground state and a core-hole run, 2 runs (4×4×4 k-mesh): 3.3 min (32 atoms) and 5.2 min (27 atoms) on 16 vCPUs.", "Together these used 2.5 vCPU-hours.", "Its runs, timed or not, include those on its reference."]}}